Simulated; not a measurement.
{"formula": "GdYCu2O4", "space_group": "P-3m1", "property": "magnetic ground state among collinear orders", "method": {"name": "r²SCAN", "program": "dft", "known_error": "On compounds whose moments are Gd's in our tests, it told rightly whether a magnet has a net moment or is an antiferromagnet in 74 of 88, and gave a net moment to 14 of the 68 antiferromagnets. Its competing phases and elements may have used any of our builds. Put on one zero, their energies agreed within 0.13 meV per atom in nine of ten, but about one magnetic run in fifty ended in another state."}, "notes": ["The moments are spins alone, and a site's is that within a sphere whose radius is about 0.4 of its atom's shortest bond.", "r²SCAN binds monovalent Cu in oxides too weakly against divalent Cu and the metal, by about 0.1 eV for each Cu atom in our test against measurement. So it makes Cu₂O unstable against CuO and Cu, though the real one is stable.", "The gap in r²SCAN is typically 20 to 30% too narrow, by our tests.", "The nearest spins form triangles, whose three spins can't all be opposed. So a non-collinear order, which this search leaves out, may be lower."], "caution": "Some of these results are doubtful; see the notes after them.", "structure": {"cell": {"a": 3.572, "c": 11.332}, "sites": [["Gd", "1a", 0, 0, 0], ["Y", "1b", 0, 0, 0.5], ["Cu", "2d", "1/3", "2/3", 0.2519], ["O", "2d", "1/3", "2/3", 0.0926], ["O", "2d", "1/3", "2/3", 0.4113]], "relaxed_in": "r²SCAN", "starting_structure": "a calculated one from the Open Quantum Materials Database"}, "values": {"magnetic_order": "antiferromagnetic", "kind_of_order_is_decided_in_this_method": true, "net_moment_μB_per_formula_unit": 0.0, "site_moments_μB": {"Gd": [6.85, -6.85]}, "list_of_orders": [{"order": "the ground state's order (spins opposed in 2/3 of the Gd–Gd pairs at 3.57 Å, 1/3 at 6.19 Å and none at 11.33 Å)", "energy_meV_per_magnetic_atom": -4.7}, {"order": "spins opposed in 2/3 of the Gd–Gd pairs at 3.57 Å, 2/3 at 6.19 Å and none at 11.33 Å", "energy_meV_per_magnetic_atom": -4.7}, {"order": "spins opposed in 2/3 of the Gd–Gd pairs at 3.57 Å, 2/3 at 6.19 Å and all at 11.33 Å", "energy_meV_per_magnetic_atom": -4.7}, {"order": "spins opposed in 1/3 of the Gd–Gd pairs at 3.57 Å, 2/3 at 6.19 Å and none at 11.33 Å", "energy_meV_per_magnetic_atom": -2.4}, {"order": "parallel spins", "energy_meV_per_magnetic_atom": 0}]}, "ground_state": {"method": "r²SCAN", "program": "dft", "energy_above_hull_meV_per_atom": 23}, "notes_on_the_results": {"notes": ["By their coarse meshes of k-points, the list's energies can be several meV off.", "Spins are opposed in 2/3 of the Gd–Gd pairs at 3.57 Å. The spins form (110) layers 1.8 Å apart, two up and two down.", "This is the lowest state found from six collinear starts. The list's distances and energies, per Gd, are from rougher runs with fewer k-points, on the structure relaxed from parallel spins. With the full k-points, and relaxed only where that promised a gain, this state lies 4.7 meV per Gd below parallel spins. Relaxing this order promised next to no gain, so its structure is the one to which the parallel start relaxed. The list leaves out further states, from 0.0 up."]}}